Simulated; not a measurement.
{"formula": "SrRh2Cu3", "space_group": "Cmcm", "property": "orbital make-up of the electronic states", "method": {"name": "r²SCAN, with Löwdin's projections of the states", "program": "our DFT code", "known_error": "In our tests on 61 crystals, our DFT code and VASP agreed within 0.05 eV on a centre and 1 point on a share nine times in ten, but another choice of orbitals often changes a share by 10 to 60% of itself, and typically moves a centre by 0.1 eV, or by 0.3 for an early metal's d and 0.7 for a metal's p."}, "notes": ["Our DFT code projects the states on free atoms' orbitals, made orthogonal by Löwdin's method, and our own script averages over energy, so counts and shares are approximate.", "A shell's centre is the mean energy of the middle 80% of its filled states, over all its element's atoms, and its marks are the means around their 10% and 90% points. Its count includes its share of the bonds, so a formally empty shell has one too.", "Energies are from the Fermi level, and states are counted down to −12 eV. A shell may have gaps between its marks, so its centre is a mean and needn't be a level. Weight in a distant band can pull a mark far out, and the centre too.", "Densities of states are of both spins, and are converged to about 5%, except beside narrow peaks and in dips. Those at the Fermi level are averaged over about 0.1 eV, so beside a steep edge they take in its tail.", "The rest of the states lies in shells that aren't named, such as most elements' outer s, or in no orbital, as between the atoms. Most metals' empty p shells aren't projected on, so their neighbours' counts and shares take in part of that weight.", "The empty d shell of Sr is projected on for the shares, and not for the counts.", "The d shell of Sr is wide enough to take in part of the neighbours' states, so its weight at the Fermi level can be too high."], "caution": "The crystal's structure or ground state is in some doubt; see the notes after the results.", "values": {"filled_shells": {"Rh 4d": {"electrons_per_atom": 8.5, "centre_eV": -2.49, "lower_mark_eV": -4.7, "upper_mark_eV": -0.6}, "Cu 3d": {"electrons_per_atom": 9.8, "centre_eV": -2.81, "lower_mark_eV": -4.0, "upper_mark_eV": -1.5}}, "states_at_the_fermi_level_per_eV_per_atom": 0.48, "mean_states_per_eV_per_atom_in_ranges_from_the_fermi_level": {"−1.5 to 0 eV": 1.01, "−0.3 to 0 eV": 0.48, "0 to 0.3 eV": 0.56, "0 to 1.5 eV": 0.49}, "shares_at_the_fermi_level_percent": {"Rh 4d": 58, "Cu 3d": 16, "Sr 4d": 8, "the rest": 18}, "states_at_the_fermi_level_per_eV_per_atom_of_its_element": {"Sr 4d": 0.23, "Rh 4d": 0.83, "Cu 3d": 0.15}}, "structure": {"cell": {"a": 9.832, "b": 8.352, "c": 5.098}, "sites": [["Sr", "4c", 0, 0.1858, 0.25], ["Rh", "8e", 0.2836, 0, 0], ["Cu", "4c", 0, 0.5673, 0.25], ["Cu", "8g", 0.1986, 0.762, 0.25]], "relaxed_in": "r²SCAN", "starting_structure": "a calculated one from the Alexandria database"}, "ground_state": {"method": "r²SCAN", "program": "our DFT code", "energy_above_hull_meV_per_atom": 72, "magnetic_order": "antiferromagnetic"}, "notes_on_the_results": {"notes": ["Within 1.5 eV of the Fermi level the density of states, per eV and atom and averaged over about 0.1 eV, is highest (1.38) at −0.95 eV. Within 1.5 eV of the Fermi level it is lowest (0.28) at +0.90 eV.", "The remaining notes are on the crystal's structure and ground state.", "The crystal lies 72 meV per atom above another structure of this formula, one from our own calculations in space group P6/mmm.", "DFT often gives a metal weak moments that the real one lacks, so this one's may not be real.", "The ground state leaves out spin–orbit coupling, which is strong on Rh, and can change or remove the moments, and with them the order and any gap."]}, "run_times": {"this_property": ["Our DFT code, r²SCAN single point with density of states, 2 runs (12 atoms, 252 k-points, 1,573-point k-mesh for the density of states, spin-polarised): 2.1 to 2.5 min each on 16 vCPUs (AMD EPYC).", "Of these, the runs added for the analysis of the shells (methods run: r²SCAN) used 34 vCPU-minutes.", "Of these, the runs added for the analysis of the Fermi level (methods run: r²SCAN) used 41 vCPU-minutes.", "A calculation may also rest on runs that weren't added for it."]}}